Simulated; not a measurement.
{"formula": "LiCuPdF6", "space_group": "Pc", "property": "Bader charges", "method": {"name": "r²SCAN+U (U = 3 eV on Cu), with Bader's analysis of the density", "program": "our DFT code", "known_error": "In our tests on over 100 crystals, our DFT code's and VASP's mean charges of an element differed by 0.01 e in the median, and by about 0.3 e at most, in perchlorates, where our DFT code's match a calculation with all the electrons."}, "notes": ["Sites are numbered by element in the order of the structure's list, and are given only where an element's atoms differ by 0.05 e or more.", "A Bader charge is not an oxidation state: in a salt it's usually smaller, and in an alloy it also counts how the atoms share the space.", "Our own script averages the atoms' charges, and gives any maximum of the density on a bond between two like atoms of a non-metal or metalloid to those atoms.", "The remaining notes are on the crystal's structure and ground state.", "r²SCAN+U can choose the wrong magnetic order, or give one to a crystal that really has none.", "Where Cu is beyond divalent, the gap and the moments can be false: r²SCAN with a U gave both to LaCuO₃, whose films are paramagnetic metals (Wang et al., arXiv:2504.07369, 2025).", "With a U, an order of the d orbitals can distort a crystal far more than it really does."], "caution": "The crystal's structure or ground state is in some doubt; see the notes after the results.", "structure": {"cell": {"a": 4.606, "b": 4.599, "c": 10.392, "beta": 111.86}, "sites": [["Li", "2a", 0, 0.2457, 0], ["Cu", "2a", 0.3189, 0.245, 0.3351], ["Pd", "2a", 0.6553, 0.2595, 0.6682], ["F", "2a", 0.0379, 0.458, 0.8399], ["F", "2a", 0.2814, 0.0586, 0.4924], ["F", "2a", 0.3614, 0.4296, 0.1728], ["F", "2a", 0.6105, 0.0589, 0.83], ["F", "2a", 0.7091, 0.454, 0.5124], ["F", "2a", 0.9426, 0.0404, 0.1602]], "relaxed_in": "r²SCAN+U (U = 3 eV on Cu)", "starting_structure": "a calculated one from the Alexandria database"}, "values": {"mean_charges_e": {"Li": 0.92, "Cu": 1.46, "Pd": 1.63, "F": -0.67}, "charges_of_unlike_sites_e": {"F1": -0.71, "F2": -0.7, "F3": -0.66, "F4": -0.66, "F5": -0.64, "F6": -0.65}, "mean_basin_volumes_Å3": {"Li": 3.0, "Cu": 9.0, "Pd": 12.3, "F": 13.0}}, "ground_state": {"method": "r²SCAN+U", "program": "our DFT code", "energy_above_hull_meV_per_atom": 19, "magnetic_order": "antiferromagnetic"}, "notes_on_the_results": {"notes": ["The remaining notes are on the crystal's structure and ground state.", "The crystal's relaxation began in space group P4_2nm with 18 atoms in the primitive cell, and didn't keep that symmetry.", "Against the structure on which the magnetic orders were first compared, the lowest one's relaxation strains the crystal by up to 4.0% and shifts atoms by up to 0.11 Å.", "The crystal has moments on Pd, which has no U, and in our tests on such compounds the gap in r²SCAN+U was typically a third of HSE06's."]}, "run_times": {"this_property": ["Our DFT code, r²SCAN+U single point with Bader charges (36 atoms, 128 k-points, spin-polarised): 1.8 min on 16 vCPUs (Intel Xeon)."]}}